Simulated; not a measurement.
{"formula": "AgCoS2", "space_group": "R-3m", "property": "electric field gradients and quadrupole couplings", "method": {"name": "r²SCAN", "program": "dft", "known_error": "In our tests on 74 crystals, 83 quadrupole couplings of various elements lay typically 10% from the measured ones, and within 25% four times in five, though small ones can be far off."}, "notes": ["The gradients are for atoms at rest. Vzz is the tensor's principal value of largest size. A coupling is the size of eQVzz/h, for the isotope's tabulated quadrupole moment Q (Stone, IAEA, INDC(NDS)-0833, 2021).", "The remaining notes are on the crystal's structure and ground state.", "r²SCAN puts Cu's and Ag's filled d levels too high, so such a compound's gap is typically 0.6 to 1.1 eV too narrow, and can close."], "structure": {"cell": {"a": 3.349, "c": 21.201}, "sites": [["Ag", "3a", 0, 0, 0], ["Co", "3b", 0, 0, 0.5], ["S", "6c", 0, 0, 0.1125]], "relaxed_in": "r²SCAN", "starting_structure": "a calculated one from the Open Quantum Materials Database"}, "values": {"sites": {"Ag": {"Vzz_1e21_V_per_m2": -20.3, "asymmetry": 0.0}, "Co": {"Vzz_1e21_V_per_m2": 3.51, "asymmetry": 0.0, "Vzz_axis": "along c", "isotope": "59Co", "quadrupole_coupling_size_MHz": 35.6, "highest_NQR_line_MHz": 7.63}, "S": {"Vzz_1e21_V_per_m2": 3.16, "asymmetry": 0.0, "isotope": "33S", "quadrupole_coupling_size_MHz": 5.3, "highest_NQR_line_MHz": 2.65}}}, "ground_state": {"method": "r²SCAN", "program": "dft", "energy_above_hull_meV_per_atom": 0, "magnetic_order": "none"}, "notes_on_the_results": {"notes": ["By Löwdin's projections, Co's d orbitals hold 7.75 electrons, and dxy + dx²−y² − (dxz + dyz)/2 − dz² is +0.05, with z along the axis of Vzz. These counts move charge from anions to cations, so they compare only between sites with like neighbours, and to about 0.03 electron. A positive imbalance makes Vzz more positive, but uneven p orbitals, which aren't counted, often outweigh it."]}, "run_times": {"this_property": ["r²SCAN single point with electric field gradients (4 atoms, 722 k-points): 6 s on 4 vCPUs (AMD EPYC).", "r²SCAN single point (4 atoms, 722 k-points): 6 s on 4 vCPUs (AMD EPYC).", "Together these used 48 vCPU-seconds."]}}